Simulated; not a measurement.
{"formula": "Y3S4", "space_group": "C2/m", "property": "optical response and colour of a metal", "method": {"name": "r²SCAN", "program": "dft", "known_error": "In our tests on 21 metals, its reflectance near 633 nm missed the measured one by 4 percentage points in the median, but by 19 to 28 in copper, TiN and AuAl₂, and in an earlier test by 38 in VN."}, "notes": ["The spectrum is that of independent particles, without local fields or spin–orbit coupling. The free electrons' damping isn't calculated, but taken as 0.1 eV. The transitions between bands are smeared by 0.1 eV, and their lifetimes, which would smooth peaks and dips, are left out.", "A reflectance is a flat surface's at normal incidence, and the colour is that of its mirror reflection in daylight. They and ε are means over polarisations. The film is free-standing and has that mean ε, and the sunlight is AM1.5G. The sphere is far smaller than the wavelength, and a value for a range is a mean over photon energy. The dip is the lowest clear local minimum from 390 to 750 nm, and its place is only rough.", "The lowest plasmon is taken as the first energy at which ε₁ rises through zero with an ε₂ under 2, or under 5 if that zero is sharp. The strongest peak of energy loss can lie far higher."], "structure": {"cell": {"a": 12.972, "b": 3.924, "c": 6.88, "beta": 101.96}, "sites": [["Y", "2a", 0, 0, 0], ["Y", "4i", 0.2399, 0, 0.7405], ["S", "4i", 0.1338, 0, 0.3599], ["S", "4i", 0.3751, 0, 0.1167]], "relaxed_in": "r²SCAN", "starting_structure": "a guess, made by putting other elements into another crystal's structure, and relaxing or resizing it with learned potentials"}, "values": {"unscreened_plasma_energy_of_free_electrons_eV": 3.14, "least_unscreened_plasma_energy_over_polarisations_eV": 2.63, "polarisation_of_plasmon_and_onset": "in the direction in which the crystal conducts best", "lowest_plasmon_eV": 1.65, "interband_onset_eV": null, "width_of_clear_window_above_plasmon_eV": 1.76, "reflectance_percent": {"450 nm": 14, "550 nm": 9, "633 nm": 8, "650 nm": 7}, "permittivity_at_633_nm": {"ε1": 2.3, "ε2": 0.91}, "dip_in_reflectance": {"wavelength_nm": 650, "reflectance_percent": 7}, "interband_ε2": {"0.5 eV": 5.2, "0.75 eV": 4.5, "1 eV": 2.7, "1.25 eV": 3.5, "1.5 eV": 1.8, "2 eV": 0.77, "3 eV": 0.35, "5 eV": 4.6}, "colour_CIELAB": {"L*": 36, "a*": 1, "b*": -13, "C*": 13}, "sunlight_absorbed_by_an_opaque_piece_percent": 69, "daylight_through_a_10_nm_film_percent": 92, "width_of_hyperbolic_range_eV": 0.15, "absorption_of_a_small_sphere_in_water_um2_per_um3": {"400 to 700 nm": 3.5, "700 to 1350 nm": 23}, "mean_interband_ε2_from_800_to_2500_nm": 3.5}, "ground_state": {"method": "r²SCAN", "program": "dft", "energy_above_hull_meV_per_atom": 0, "magnetic_order": "none"}, "notes_on_the_results": {"notes": ["The free electrons' plasma energy is 3.14 eV (3.9 along b, 2.8 at 38° from c and 2.6 at 27° from a). The plasmon is given for light polarised in the direction in which the crystal conducts best. With the transitions between bands, the lowest plasmon lies at 1.65 eV, where that polarisation's ε₁ rises through zero and ε₂, with the free electrons' part, is 0.60.", "Up to 8 eV, the mean ε₂ of the transitions between bands has a local peak of 7.5 at 6.7 eV. For light polarised in the direction in which the crystal conducts best, the ε₂ of the transitions between bands is already over 1 at 0.3 eV, the lowest energy that is looked at, so no onset is given. But it falls under 1 higher up. Counting only energies below 5 eV, it stays there longest from 0.80 eV, and that stretch ends at 3.40 eV. It stays under 1 from the plasmon up to 3.40 eV, which is a clear window of 1.76 eV.", "At 633 nm, depending on the polarisation, the reflectance runs from 3 to 10%, a contrast of 7 points.", "Between 0.5 and 5 eV, a small sphere of it in water absorbs with its most prominent peak at 1.31 eV, where its cross-section for each volume is 54 μm² per μm³ and ε is −3.4 + 0.99i for the polarisation that absorbs most. The sphere's plasmon needs ε₁ near −3.5 and a small ε₂.", "From 1.40 eV to 1.55 eV the crystal is hyperbolic: ε₁ is negative for one polarisation and positive for another, and in both larger in size than ε₂. The loss matters least at 1.45 eV, where ε is −1.7 + 0.79i along b and 1.3 + 0.63i at 45° from c. Its lower end is set by the positive ε₁, and just beyond it ε is 0.89 + 0.94i at 42° from c. Its upper end is set by the negative ε₁, and just beyond it ε is −0.67 + 0.68i along b."]}, "run_times": {"this_property": ["r²SCAN single point with independent-particle optics (7 atoms, 392 k-points, 196-point k-mesh for the optics, 93 bands, k·p interpolation between the k-points): 76 s on 4 vCPUs (AMD EPYC)."]}}